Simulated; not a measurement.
{"formula": "Ba2PdZn2", "space_group": "C2/m", "property": "plasma frequency and Fermi velocity", "method": {"name": "r²SCAN", "program": "The DFT code and BoltzTraP2 26.3.1", "known_error": "In our tests on 28 metals, its plasma frequencies missed the measured ones by 13% in the median and were mostly too high, most of all in the magnets Fe and FeSn, at 1.7 and 2.6 times the measured."}, "notes": ["BoltzTraP2 interpolated the bands from 1411 irreducible k-points. The sums over the Fermi surface are at 300 K, without spin–orbit coupling. The plasma frequency is Drude's, unscreened. All electrons are taken to have one mean free path λ, which isn't calculated. Correlations that make electrons heavier are left out."], "values": {"plasma_frequency_eV": 2.84, "rms_fermi_velocity_1e5_m_per_s": 3.94, "resistivity_times_mean_free_path_1e-16_ohm_m2": 25.5, "lowest_plasma_frequency_eV": 2.53, "highest_plasma_frequency_eV": 3.16, "resistivity_times_mean_free_path_along_best_axis_1e-16_ohm_m2": 21.1, "resistivity_times_mean_free_path_along_worst_axis_1e-16_ohm_m2": 31.0}, "structure": {"cell": {"a": 12.123, "b": 4.428, "c": 12.264, "beta": 113.3}, "sites": [["Ba", "4i", 0.0889, 0, 0.3889], ["Ba", "4i", 0.2992, 0, 0.8654], ["Pd", "4i", 0.4274, 0, 0.1807], ["Zn", "4i", 0.0364, 0, 0.9099], ["Zn", "4i", 0.3742, 0, 0.3657]], "relaxed_in": "r²SCAN", "starting_structure": "a calculated one from the Alexandria database"}, "ground_state": {"method": "r²SCAN", "program": "dft", "energy_above_hull_meV_per_atom": 30, "magnetic_order": "none"}, "notes_on_the_results": {"notes": ["The plasma frequency is 3.16 eV at 8° from [101], 2.79 along b and 2.53 at 9° from [10−1], with a root mean square of 2.84. On their own k-mesh, these sums have 0.60 states per eV and atom at the Fermi level.", "The resistivity times λ is 21.1 × 10⁻¹⁶ Ω m² at 9° from [101], 26.2 along b and 31.0 at 10° from [10−1], with a harmonic mean of 25.5."]}, "run_times": {"this_property": ["r²SCAN single point with band energies, 7 runs (10 atoms, 180 k-points): from 12 s (bands at 82 k-points) to 45 s (bands at 1,411 k-points) on 16 vCPUs (AMD EPYC), summing to 3.3 min.", "BoltzTraP2, band interpolation and Boltzmann transport, 4 runs (10 atoms, 7 bands): from 2 s (82 irreducible k-points) to 8 s (1,411 irreducible k-points) on 4 vCPUs (Intel Xeon), summing to 17 s.", "Together these used 53 vCPU-minutes."]}}